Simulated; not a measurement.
{"formula": "GaAs", "crystal": "GaAs", "space_group": "F-43m", "property": "how much a point defect lowers the lattice thermal conductivity", "of": {"defect": "Ti on Ga's site", "site": "4a (0, 0, 0)", "charge": 0, "unpaired_electrons": 1, "guest's_distance_from_that_site_in_r²SCAN_Å": 0.01, "masses_amu": {"Ti": 47.9, "Ga": 69.7}, "1e20_per_cm3_as_percent_of_the_atoms": 0.23}, "series": ["Defects on Ga's site in GaAs, at a charge of 0, as scatterers of heat", "Ti on Ga's site in GaAs, at each charge, as a scatterer of heat", "Ti on Ga's site in different crystals, at a charge of 0, as a scatterer of heat"], "method": {"programs": "VASP 6.6.1 for the forces, phono3py 4.13 for three-phonon scattering and the Boltzmann equation, FourPhonon 1.3 for four-phonon scattering, and our own scripts for the sum over the three lowest branches, isotope scattering (by Tamura's formula), relaxations, force constants and T-matrix", "steps": ["The defect's spin and starting structure were taken from a separate search of ours in VASP, among several structures. By that search's energies in r²SCAN, set against HSE06's band edges, this is its stable charge for Fermi levels from 0.56 to 1.18 eV above the valence-band top, in a gap of 1.36 eV.", "It was relaxed in r²SCAN in supercells of 64 and 216 sites, and from r²SCAN's structure in HSE06 and in PBEsol in 64, each at that method's own lattice constants, with its spin held. Since one k-point can distort a defect in the small supercell, r²SCAN relaxed it there with 4 symmetric ones, and the force that one alone then leaves was taken out of the other two methods' relaxations. Its distances and stretching constants are given for the large supercell in r²SCAN, and for the small one in the other two.", "In each of those, force constants were calculated for the guest and its first neighbours, and for any far-moved or spin-bearing atoms and their neighbours, by moves of ±0.02 Å, with symmetry used for equivalent atoms. In r²SCAN's small supercell that was done for the nearest 17 atoms, out to about the second neighbours, and every method takes the outer ones' part from there. HSE06 and PBEsol take the change from the small supercell to the large one from r²SCAN. Further out, to about 11 Å, the change in the force constants comes from the defect's strain and the pure crystal's third-order constants.", "Each phonon's rate of scattering is the T-matrix's, which holds to all orders for one defect in an endless crystal (after Mingo and others, 2010). It's averaged over the defect's orientations, multiplied by the concentration, and added to the phonon's other rates. A rate that is given for a frequency is a weighted mean over the phonons within about 12% of it, each scaled to it as the fourth power (or within about 20% and as the square, for the pure crystal's). So near a sharp resonance it can be far from the rate at that very frequency. Mass and bonds interfere, so their separate parts don't add up to the whole. A resonance here is a frequency at which one scattering channel's phase shift rises through an odd multiple of π/2, where that channel scatters as strongly as it can. It may be sharp or very broad, and is counted only if the shift goes on by at least 0.1π before it falls back. The shifts are found with the crystal's spectrum smoothed over about 0.2% of its highest frequency, so a resonance that needs a sharper feature of that spectrum, such as a flat band's edge, isn't counted. In 200 tests on coarser grids of frequencies and wavevectors, 96% gave the same result within 3%. In the others the lowest resonance moved by up to 60%, or was found on only one grid.", "The pure crystal was relaxed in each method, at 0 K and with no thermal expansion. HSE06's was relaxed in r²SCAN with the hybrid's change in the forces and stress added, as found in a supercell of 64 atoms.", "Its harmonic force constants come from moving each atom by ±0.02 Å, in r²SCAN in a supercell of 216 atoms. HSE06's and PBEsol's are those, plus the method's own difference from r²SCAN in 64 atoms. Each supercell has one k-point, away from Γ, and a cutoff of 420 eV. The host's Ga has its d shell in the PAW core. The dipoles' long-range part has VASP's Born charges in PBEsol, and the electronic permittivity in r²SCAN from our DFT code. It's multiplied by 1.01 in HSE06 and 0.88 in PBEsol, as fitted to their distant force constants.", "Its third- and fourth-order constants were fitted to the forces in small, randomly shaken supercells, in r²SCAN and in PBEsol. HSE06 has no fit of its own. It takes r²SCAN's, with the third order multiplied by 1.03, the ratio of the two methods' cubic forces in one shaken supercell.", "The conductivity is the lattice's alone, with three-phonon, four-phonon and natural isotope scattering, and is a mean over directions unless one is named. Relaxation times were summed over a mesh of 29,791 wavevectors, except in the three lowest branches, which our own script summed over 6,000 distinct ones that crowd towards Γ. There the three- and four-phonon rates are interpolated, with the three-phonon ones near Γ calculated on meshes two and four times as fine. For longer waves than were calculated, both are taken to fall as the square of the frequency. What the full solution of the Boltzmann equation adds to the relaxation times' result was taken from a mesh of 9,261 wavevectors, and the tunnelling between branches was added."], "known_error": "This method missed our pass mark against measurements at 300 K. For 11 impurities that give few free carriers, r²SCAN's added thermal resistivity is typically off by a factor of 1.6, either way, where the mark was 1.5. The worst three are off by 2.5 to 3, and the conductivity itself typically by 22%. Of 21 pairs of their samples that differ clearly, 15 are in the right order. A twelfth impurity gave no result. The change in the force constants is cut off beyond the nearest atoms, in every method alike. Against r²SCAN's own forces for a frozen sound wave, on ten dopants, that put the bonds' part of the scattering off by about 10% in the middle of the acoustic band, and by a typical factor of 1.5 (2.7 at worst) at the lowest frequencies tested, either way. Against published calculations of 12 defects, r²SCAN's added resistivity is within 40% for nine. For three shallow dopants it's about two to four times smaller than theirs, which we haven't explained."}, "results": {"r²SCAN": {"mean_conductivity_at_300_K_W_per_m_K": {"pure": 43.2, "1e17 per cm³": 43.1, "1e18 per cm³": 42.8, "1e19 per cm³": 40.0, "1e20 per cm³": 28.0, "1e21 per cm³": 13.0}, "defects_per_cm3_that_lower_it_by": {"a tenth": 1.5e+19, "half": 2.4e+20}, "with_1e20_defects_per_cm3": {"fall_at_300_K_percent": 35, "added_thermal_resistivity_at_300_K_m_K_per_kW": 12, "conductivity_at_300_K_with_part_of_the_scattering_W_per_m_K": {"the change of mass alone": 41.3, "the change of the bonds alone": 28.0}, "other_conductivities_W_per_m_K": {"at 200 K": {"pure": 70.5, "with_defects": 39.5}, "at 400 K": {"pure": 30.7, "with_defects": 21.8}, "at 600 K": {"pure": 19.0, "with_defects": 15.0}, "with boundaries that limit free paths to 20 nm, at 300 K": {"pure": 7.19, "with_defects": 6.04}, "with boundaries that limit free paths to 100 nm, at 300 K": {"pure": 16.6, "with_defects": 11.9}, "with boundaries that limit free paths to 1000 nm, at 300 K": {"pure": 31.2, "with_defects": 19.8}}, "below_which_half_of_the_heat_is_carried_by_relaxation_times_at_300_K": {"frequency_THz": {"pure": 1.8}, "free_path_nm": {"pure": 190}}, "mean_scattering_rates_of_phonons_at_300_K_per_ns": {"0.5 THz": {"by_the_defects": 0.069, "by_their_mass_alone": 0.0011, "by_their_bonds_alone": 0.068, "in_the_pure_crystal": 2.2}, "1 THz": {"by_the_defects": 1.4, "by_their_mass_alone": 0.02, "by_their_bonds_alone": 1.4, "in_the_pure_crystal": 4.8}, "1.5 THz": {"by_the_defects": 12, "by_their_mass_alone": 0.15, "by_their_bonds_alone": 13, "in_the_pure_crystal": 9.0}, "2 THz": {"by_the_defects": 59, "by_their_mass_alone": 1.0, "by_their_bonds_alone": 73, "in_the_pure_crystal": 30}, "3 THz": {"by_the_defects": 33, "by_their_mass_alone": 5.4, "by_their_bonds_alone": 34, "in_the_pure_crystal": 49}, "4 THz": {"by_the_defects": 3.0, "by_their_mass_alone": 0.88, "by_their_bonds_alone": 2.6, "in_the_pure_crystal": 85}}}, "lowest_resonance": "none up to 4.7 THz, below which over 90% of the pure crystal's heat is carried", "the_guest's_neighbours": [{"to": "4 As", "distance_Å": 2.51, "stretching_constant_eV_per_Å2": 7.0}], "Ga's_neighbours_in_the_pure_crystal": [{"to": "4 As", "distance_Å": 2.46, "stretching_constant_eV_per_Å2": 5.9}], "principal_stiffnesses_against_moving_that_atom_alone_eV_per_Å2": {"Ti": [10.9, 10.9, 11.6], "Ga in the pure crystal": [9.6, 9.6, 9.6]}}, "HSE06": {"no_result": "No steady minimum was found in HSE06, in the small supercell. The last of the 3 structures whose force constants were calculated had another state of the electrons when it was calculated again from fresh orbitals. "}, "PBEsol": {"no_result": "Relaxed in PBEsol, in the small supercell, its highest filled level lies only 0.03 eV below the lowest empty one of that spin. Its vibrations would then mix those levels, which force constants don't describe."}}, "agreement": "Fewer than two methods gave a result, so there's nothing to compare.", "structure": {"host": {"cell_in_Å": {"r²SCAN": {"a": 5.672}, "HSE06": {"a": 5.667}, "PBEsol": {"a": 5.683}}, "sites_in_r²SCAN": [["Ga", "4a", 0.0, 0.0, 0.0], ["As", "4c", 0.25, 0.25, 0.25]], "starting_structure": "a measured one from the Crystallography Open Database"}, "the_guest's_place_in_r²SCAN_as_fractions_of_the_cell": [0.001, 0.001, 0.999], "nearby_atoms_in_r²SCAN_in_Å_from_the_guest_with_x_along_a_and_y_in_the_plane_of_a_and_b": [["Ti", 0.0, 0.0, 0.0], ["As", 1.44, 1.46, 1.45], ["As", -1.44, -1.47, 1.44], ["As", -1.45, 1.46, -1.44], ["As", 1.43, -1.47, -1.43], ["Ga", 2.84, -0.01, -2.84], ["Ga", -2.85, -0.01, -2.84], ["Ga", 2.84, -0.01, 2.85], ["Ga", -2.84, -0.01, 2.84], ["Ga", 2.85, 2.86, 0.01], ["Ga", -0.01, 2.86, -2.85], ["Ga", 2.85, -2.87, 0.0], ["Ga", 0.0, -2.87, -2.85], ["Ga", -2.86, 2.86, 0.0], ["Ga", 0.0, 2.86, 2.86], ["Ga", -2.86, -2.87, 0.01], ["Ga", -0.01, -2.87, 2.86]]}, "notes": {"on all the methods": ["These values are for this defect alone, spread at random, with no clusters or precipitates. The higher concentrations may be far more than the crystal can dissolve.", "Scattering by the defect's spin, or by its hopping between equivalent distortions, is left out.", "Spin–orbit coupling is left out.", "In r²SCAN, the added resistivity at 1e20 per cm³ changes by 0.96% without the finest mesh of wavevectors, by relaxation times, and by 4.1% if the second neighbours' own force constants come from the strain alone.", "In the small supercell, one k-point leaves a force of up to 0.12 eV/Å in r²SCAN on the structure that was relaxed with several. So the defect feels its periodic images strongly there, and the other methods' differences from r²SCAN are less sure.", "The pure crystal's own force constants and scattering rates were calculated once beforehand, in 113 core-hours, which the runs below leave out."], "on r²SCAN": ["Its own relaxation ended with its electrons in a state that a run from fresh orbitals didn't find. Relaxed again from fresh orbitals, it ended 0.004 eV lower, and that is the structure used."]}, "run_times": ["r²SCAN relaxation in VASP, 13 runs (64 to 216 atoms): 1,077 to 6,485 s each on 32 vCPUs (AMD EPYC, Intel Xeon).", "r²SCAN relaxation in VASP (64 atoms): 150 s on 16 vCPUs (AMD EPYC).", "r²SCAN force constants in VASP (64 atoms): 2,233 s on 16 vCPUs (AMD EPYC).", "the change in the force constants, and the supercell's stability, 2 runs: 2 to 3 s each on 4 vCPUs (AMD EPYC, Intel Xeon).", "r²SCAN force constants in VASP, 4 runs (216 atoms): 3,296 to 7,326 s each on 32 vCPUs (AMD EPYC, Intel Xeon).", "the T-matrix, and the Boltzmann equation in phono3py: 304 s on 16 vCPUs (Intel Xeon).", "the scattering's phase shifts, for any resonances: 82 s on 16 vCPUs (Intel Xeon).", "HSE06 relaxation in VASP, 3 runs (64 atoms): 705 to 866 s each on 16 vCPUs (AMD EPYC, Intel Xeon).", "HSE06 single point, with the orbitals' phases, in VASP, 3 runs (64 atoms): 650 to 704 s each on 16 vCPUs (AMD EPYC).", "HSE06 force constants in VASP, 6 runs (64 atoms): 11,168 to 16,975 s each on 16 vCPUs (AMD EPYC, Intel Xeon).", "PBEsol relaxation in VASP, 2 runs (64 atoms): 605 to 696 s each on 16 vCPUs (AMD EPYC, Intel Xeon)."]}